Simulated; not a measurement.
{"formula": "Nb12GaSn3", "space_group": "Pmmm", "property": "electric field gradients and quadrupole couplings", "method": {"name": "r²SCAN", "program": "dft", "known_error": "In our tests on 74 crystals, 83 quadrupole couplings of various elements lay typically 10% from the measured ones, and within 25% four times in five, though small ones can be far off."}, "notes": ["The gradients are for atoms at rest. Vzz is the tensor's principal value of largest size. A coupling is the size of eQVzz/h, for the isotope's tabulated quadrupole moment Q (Stone, IAEA, INDC(NDS)-0833, 2021). A site's number counts its element's sites in the structure's order.", "Spin–orbit coupling is left out, which can move the gradients at and beside Sn. In our tests it moved some heavy elements' by next to nothing, and Bi's in Bi₂Se₃ by over half."], "caution": "Some of these results are doubtful; see the notes after them.", "structure": {"cell": {"a": 5.277, "b": 5.271, "c": 10.526}, "sites": [["Nb", "2i", 0.2623, 0, 0], ["Nb", "2j", 0.2456, 0, 0.5], ["Nb", "2r", 0, 0.5, 0.1198], ["Nb", "2r", 0, 0.5, 0.3731], ["Nb", "4v", 0.5, 0.2522, 0.2424], ["Ga", "1f", 0.5, 0.5, 0], ["Sn", "1h", 0.5, 0.5, 0.5], ["Sn", "2q", 0, 0, 0.2496]], "relaxed_in": "r²SCAN", "starting_structure": "a calculated one from the Alexandria database"}, "values": {"sites": {"Nb1": {"Vzz_1e21_V_per_m2": 8.47, "asymmetry": 0.01, "isotope": "93Nb", "quadrupole_coupling_size_MHz": 65.5, "highest_NQR_line_MHz": 10.9}, "Nb2": {"Vzz_1e21_V_per_m2": 7.0, "asymmetry": 0.21, "isotope": "93Nb", "quadrupole_coupling_size_MHz": 54.2, "highest_NQR_line_MHz": 8.99}, "Nb3": {"Vzz_1e21_V_per_m2": 12.2, "asymmetry": 0.17, "isotope": "93Nb", "quadrupole_coupling_size_MHz": 94.3, "highest_NQR_line_MHz": 15.7}, "Nb4": {"Vzz_1e21_V_per_m2": 3.84, "asymmetry": 0.06, "isotope": "93Nb", "quadrupole_coupling_size_MHz": 29.7, "highest_NQR_line_MHz": 4.95}, "Nb5": {"Vzz_1e21_V_per_m2": 6.89, "asymmetry": 0.21, "isotope": "93Nb", "quadrupole_coupling_size_MHz": 53.3, "highest_NQR_line_MHz": 8.86}, "Ga": {"Vzz_1e21_V_per_m2": -1.51, "asymmetry": 0.27, "Vzz_axis": "along c", "isotope": "69Ga", "quadrupole_coupling_size_MHz": 6.25, "highest_NQR_line_MHz": 3.17}, "Sn1": {"Vzz_1e21_V_per_m2": 2.97, "asymmetry": 0.31}, "Sn2": {"Vzz_1e21_V_per_m2": null}}}, "ground_state": {"method": "r²SCAN", "program": "dft", "energy_above_hull_meV_per_atom": 19, "magnetic_order": "none"}, "notes_on_the_results": {"notes": ["In 10²¹ V/m², Vzz comes out as +0.12 (asymmetry 0.13) at Sn2. That isn't given as a value, since it changes much with the k-points.", "By Löwdin's projections, Ga's p orbital along the axis of Vzz holds 0.86 electrons, and the two across it 0.84 each on average. These counts move charge from anions to cations, so they compare only between sites with like neighbours, and to about 0.03 electron. In our tests an imbalance of under 0.2 electron followed the gradient poorly.", "At Nb1, Nb2, Nb3, Nb4, Nb5 and Sn1, a coarser mesh of k-points may change the gradient by up to a quarter, or by 0.04 × 10²¹ V/m² where it is small."]}, "run_times": {"this_property": ["r²SCAN single point with electric field gradients, 2 runs (16 atoms): 10 s (294 k-points) and 20 s (648 k-points) on 16 vCPUs (AMD EPYC).", "r²SCAN single point (16 atoms, 294 k-points): 19 s on 16 vCPUs (AMD EPYC).", "Together these used 13 vCPU-minutes."]}}